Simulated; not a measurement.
{"title": "Mg(C₅H₅)₂(g) + NH₂* → NH(MgC₅H₅)* + C₅H₆(g), at a surface Ga atom on otherwise H-covered In₀.₂₅Ga₀.₇₅N(0001)", "sort": "exchange with a surface group", "process": "epitaxy on In₀.₂₅Ga₀.₇₅N from the vapour, or its doping, pretreatment or contamination", "equation": "Mg(C₅H₅)₂(g) + NH₂* → NH(MgC₅H₅)* + C₅H₆(g)", "surface": "H-covered In₀.₂₅Ga₀.₇₅N(0001): the face that ends in Ga. Three top atoms in four bear H, except at the reacting site. The site is two neighbouring top atoms (Ga and Ga), of which the first bears NH₂ and the second H. The step takes place at the first of those two atoms. In the equation, * marks a group on the surface.", "molecules": ["magnesocene"], "series": [{"series": "exchange with a surface group, as the reaction changes (crystal: In₀.₂₅Ga₀.₇₅N; face: (0001); cover of the other sites: H; other atom's group: H; at a surface Ga atom, with one top atom in four uncovered)", "what_changes": "the reaction", "here": "Mg(C₅H₅)₂(g) + NH₂* → NH(MgC₅H₅)* + C₅H₆(g)"}, {"series": "exchange with a surface group, as the crystal changes (reaction: Mg(C₅H₅)₂(g) + NH₂* → NH(MgC₅H₅)* + C₅H₆(g); face: (0001); cover of the other sites: H; other atom's group: H)", "what_changes": "the crystal", "here": "In₀.₂₅Ga₀.₇₅N, at a surface Ga atom, with one top atom in four uncovered"}], "method": {"slab": "The slab has 8 atomic layers, and was built at the weighted mean of the r²SCAN+rVV10 lattice constants of GaN and InN. Its atoms are in one fixed random arrangement, apart from the site's, and other arrangements would give other values. Its lowest two layers are held, as is the underside's ending of H on three dangling bonds in four and BF₃ on the fourth. The top's reconstruction and cover were chosen, and weren't tested against others. For this record DFT relaxed all but the 45 held atoms of the slab's 128 (Ga₃₆In₁₂B₃N₄₉H₁₉F₉), in a periodic cell of 11.32 by 11.32 Å at 120° (1.11 nm²) that is 30 Å high.", "dft": "Plane-wave PAW DFT in our DFT code, with a cutoff of 570 eV (around which the plane waves fade out), a 2×2 mesh of k-points shifted from Γ by 0.5 and 0.5 of a step, Gaussian smearing of 0.02 eV and a dipole correction. Each gas is one molecule in a box, at the same cutoff. Structures were converged on r²SCAN+rVV10's own forces, to 0.03 eV/Å unless a doubt says otherwise, by our optimiser, in which a learned potential only chooses the next point. Each energy is then a single point with a search for lower electronic states, magnetic ones included. The values in HSE06-D3(BJ), rev-vdW-DF2 and RPBE are such single points on r²SCAN+rVV10's structures, and not those methods' own minima or saddles. RPBE has no dispersion term, so can put a state that dispersion binds, as it does a large adsorbed molecule, far too high.", "search": "Paths were searched with the potential PET-MAD (PET-MAD-S 1.6, learned from r²SCAN without spin), with D3(BJ) added. From 2 choices of reacting atoms it relaxed 112 poses with the bonds half made, tried to climb from 16 of them to saddles, and drove the bonds from 10 other starts, and found 16 paths, repeats included. 3 of the lowest paths were then tried in DFT. The record gives one that runs downhill from the gas if there is one, and otherwise the lowest, preferring those without side reactions. Each saddle has a negative curvature in DFT, and was followed down on both sides. A lower path, or another reaction altogether, may exist. Any barrier between the gas and the path's start wasn't searched for in DFT.", "zero_point_terms": "They are harmonic, from the vibrations of 15 atoms at and around the reacting bonds, with all the others held. Each is for r²SCAN+rVV10's own states, and needn't suit a method whose value is between others. None is given for a value whose free molecule isn't wholly among those atoms.", "warnings": "The optimiser's points go through the program's interface for dynamics, which can warn of a trajectory's energy whenever the search jumps to an unrelated structure. A real change of electronic state at a given structure shows against its single point, and is then listed as a doubt."}, "known_errors": ["This sort of step hasn't been checked against measurements. Where 17 of our saddles' energies from the gas were set against experiments, mostly for small molecules on silicon and metals, r²SCAN+rVV10 was off by 0.38 eV on average (70% of their mean size), and too low in 16. On the same structures the error was 0.30 eV (55%) in rev-vdW-DF2, 0.28 eV (51%) in RPBE.", "In 94 random steps of this kind, a second search with two to four times the tries found a path more than 0.1 eV lower, or one with no barrier, in 6, where barriers averaged 1.0 eV. Six slower ones hadn't ended, and neither search can find a mechanism that wasn't among its routes.", "On our structures, mostly of non-metals, VASP's single points repeated 133 of r²SCAN+rVV10's barriers to 0.008 eV on average (1% of their mean size), and 159 reaction energies to 0.012 eV (1%). A finer k-mesh moved such values by under 0.01 eV on average (under 1%), and by 0.17 eV at most.", "Energies are electronic ones, extrapolated to no smearing, with no zero-point, thermal or entropy terms and no spin–orbit coupling. They hold for this slab and coverage, and the slab's size wasn't varied for this case."], "doubts": ["Some of these results are doubtful; see the notes after them."], "reacting_bonds": {"site_and_mechanism": "the two bonds swap partners", "bonds_to_form": ["Mg129–N126", "C130–H127"], "bonds_to_break": ["Mg129–C130", "N126–H127"], "bonds_free_to_break_or_stay": ["Mg129–C131", "Mg129–C132", "Mg129–C133", "Mg129–C134"]}, "outcome": "Three saddles were found on the path. The path's largest rise is from intermediate 4 to the products apart.", "values": [{"quantity": "barrier, for a later part of the step", "definition": "The energy of saddle 3 less that of intermediate 4. It's the path's largest rise from a minimum to a later saddle.", "eV": {"r²SCAN+rVV10": 1.37, "HSE06-D3(BJ)": 1.49, "rev-vdW-DF2": 1.25, "RPBE": 1.23}, "agreement": "The slab's 3 methods with dispersion span 0.24 eV, or 18% of r²SCAN+rVV10's value.", "zero_point_term_to_add_eV": {"r²SCAN+rVV10": -0.08}}, {"quantity": "saddle's energy from the gas, for a later part of the step", "definition": "The energy of saddle 3 less that of the reactants apart. It's negative where the saddle lies below the gas's level.", "eV": {"r²SCAN+rVV10": -0.28, "HSE06-D3(BJ)": -0.49, "rev-vdW-DF2": -0.21, "RPBE": 1.09}, "agreement": "The slab's 3 methods with dispersion agree on the sign, and span 0.28 eV, or 100% of r²SCAN+rVV10's value. RPBE, without dispersion, has the opposite sign to r²SCAN+rVV10."}, {"quantity": "reverse barrier, for a part of the step, out of an earlier well", "definition": "The energy of saddle 1 less that of intermediate 4. It's the largest such rise on the way back from the path's end. Intermediate 4 comes before the step's own change is complete, and from the path's end back to it the largest rise is only 0.42 eV in r²SCAN+rVV10.", "eV": {"r²SCAN+rVV10": 1.13, "HSE06-D3(BJ)": 1.29, "rev-vdW-DF2": 1.09, "RPBE": 0.88}, "agreement": "The slab's 3 methods with dispersion span 0.20 eV, or 18% of r²SCAN+rVV10's value.", "zero_point_term_to_add_eV": {"r²SCAN+rVV10": -0.06}}, {"quantity": "largest rise", "definition": "Each method's own largest rise from one state to a later one, between the reactants and the products, among the states that it calculated. In r²SCAN+rVV10 it's from intermediate 4 to the products apart.", "eV": {"r²SCAN+rVV10": 1.9, "HSE06-D3(BJ)": 2.03, "rev-vdW-DF2": 1.61, "RPBE": 1.23}, "agreement": "The slab's 3 methods with dispersion span 0.42 eV, or 22% of r²SCAN+rVV10's value.", "zero_point_term_to_add_eV": {"r²SCAN+rVV10": -0.08}}, {"quantity": "reaction energy", "definition": "The energy of the products apart less that of the reactants apart. It's negative where the step releases energy. The surface after was relaxed from this path's end, and may not be in its lowest form.", "eV": {"r²SCAN+rVV10": 0.25, "HSE06-D3(BJ)": 0.06, "rev-vdW-DF2": 0.16, "RPBE": 0.36}, "agreement": "The slab's 3 methods with dispersion agree on the sign, and span 0.19 eV, or 76% of r²SCAN+rVV10's value. RPBE, without dispersion, has the same sign as r²SCAN+rVV10."}, {"quantity": "reaction energy before anything leaves", "definition": "The energy of the path's end less that of the reactants apart.", "eV": {"r²SCAN+rVV10": -0.71, "HSE06-D3(BJ)": -0.98, "rev-vdW-DF2": -0.63, "RPBE": 0.68}, "agreement": "The slab's 3 methods with dispersion agree on the sign, and span 0.35 eV, or 49% of r²SCAN+rVV10's value. RPBE, without dispersion, has the opposite sign to r²SCAN+rVV10."}, {"quantity": "desorption energy of what leaves", "definition": "The energy of the products apart less that of the path's end. It includes the surface's relaxation afterwards, and no barrier to it was searched for.", "eV": {"r²SCAN+rVV10": 0.96, "HSE06-D3(BJ)": 1.04, "rev-vdW-DF2": 0.79, "RPBE": -0.33}, "agreement": "The slab's 3 methods with dispersion agree on the sign, and span 0.25 eV, or 26% of r²SCAN+rVV10's value. RPBE, without dispersion, has the opposite sign to r²SCAN+rVV10.", "zero_point_term_to_add_eV": {"r²SCAN+rVV10": -0.05}}], "rate_constants": {"about": "log₁₀ of rates in s⁻¹ over one saddle at one site, by harmonic transition-state theory. Each takes its method's energies, and r²SCAN+rVV10's quantum vibrations of the atoms that the zero-point terms cover, with those under 50 cm⁻¹ raised to that. The spread is that of the methods with dispersion. It isn't the whole error, since tunnelling, other paths, anharmonic motion and the other atoms' entropy are left out. None is given where a barrier is too low for the theory, or from a molecule that the method binds by under 3kT. They haven't been checked against measurements, and aren't rates of growth or etching.", "tables": [{"of": "Backwards from intermediate 4 over saddle 1. That saddle is only a later part's, and an earlier one may lie higher.", "rates": [{"celsius": 700, "log10_per_second": {"r²SCAN+rVV10": 8.0, "HSE06-D3(BJ)": 7.2, "rev-vdW-DF2": 8.2, "RPBE": 9.3}, "spread_in_decades": 1.0}, {"celsius": 900, "log10_per_second": {"r²SCAN+rVV10": 9.0, "HSE06-D3(BJ)": 8.3, "rev-vdW-DF2": 9.2, "RPBE": 10.1}, "spread_in_decades": 0.9}, {"celsius": 1100, "log10_per_second": {"r²SCAN+rVV10": 9.7, "HSE06-D3(BJ)": 9.1, "rev-vdW-DF2": 9.8, "RPBE": 10.6}, "spread_in_decades": 0.7}]}]}, "notes": ["The search met a form of the surface 0.14 eV below the one that it began from, and energies count from the lower. A state that doesn't share that form may be too high by about as much.", "Where two minima follow each other on the path, the saddle between them wasn't located. They can differ in conformation or in bonding."], "states": {"about": "All of these are r²SCAN+rVV10's, unless a key names another method. An atom's number is its place in the cell, and a bonded neighbour is any atom within about 1.3 times the sum of the covalent radii, which at a saddle can be a mere contact. Energies count from the surface before the step, with any arriving gas far away. An imaginary wavenumber is from DFT's curvature along a direction that the optimiser's model gave, so its size is a lower limit. Stiff vibrations are the harmonic ones above 1300 cm⁻¹, of the atoms around the reacting bonds alone. A slab's gap and edges are those of the whole thin slab at its k-points, surface states and underside included, so they aren't the material's own. Those points omit Γ, so they can overstate even the slab's gap, and serve only to compare states. Where a molecule has no bound empty level, its LUMO is a state of its box. The dipole is the whole cell's, and is positive where its positive end is on top.", "in_order": [{"state": "the surface before the step", "is": "a minimum", "lengths_Å": {"N126–H127": 1.02}, "stiff_vibrations_per_cm": [1541, 3426, 3520], "bonded_neighbours_Å": {"N126": "H128 1.02, H127 1.02, Ga6 2.09, Ga1 2.09", "H127": "N126 1.02"}, "bader_charges_e": {"N126": -1.3, "H127": 0.39}, "gap_eV": {"r²SCAN+rVV10": 2.57, "HSE06-D3(BJ)": 3.39}, "band_edges_from_the_vacuum_eV": {"r²SCAN+rVV10": {"highest_filled": -6.47, "lowest_empty": -3.9}, "HSE06-D3(BJ)": {"highest_filled": -6.97, "lowest_empty": -3.58}}, "dipole_e_Å": 1.02}, {"state": "the arriving gas", "is": "a molecule of MgC₁₀H₁₀", "lengths_Å": {"Mg129–C130": 2.32, "Mg129–C131": 2.32, "Mg129–C132": 2.32, "Mg129–C133": 2.32, "Mg129–C134": 2.32}, "bonded_neighbours_Å": {"Mg129": "10 C at 2.32 to 2.32", "C130": "H135 1.08, C131 1.42, C134 1.42, Mg129 2.32", "C131": "H136 1.08, C130 1.42, C132 1.42, Mg129 2.32", "C132": "H137 1.08, C133 1.42, C131 1.42, Mg129 2.32", "C133": "H138 1.08, C134 1.42, C132 1.42, Mg129 2.32", "C134": "H139 1.08, C133 1.42, C130 1.42, Mg129 2.32"}, "bader_charges_e": {"Mg129": 1.71, "C130": -0.2, "C131": -0.2, "C132": -0.2, "C133": -0.2, "C134": -0.2}, "homo_lumo_gap_eV": {"r²SCAN+rVV10": 5.24, "HSE06-D3(BJ)": 5.38}}, {"state": "the path's start", "is": "a minimum", "energy_eV": -1.45, "lengths_Å": {"Mg129–N126": 2.13, "C130–H127": 4.1, "Mg129–C130": 3.83, "N126–H127": 1.02, "Mg129–C131": 2.83, "Mg129–C132": 2.47, "Mg129–C133": 3.45, "Mg129–C134": 4.13}, "bonded_neighbours_Å": {"N126": "H127 1.02, H128 1.02, Ga6 1.96, Mg129 2.13", "H127": "N126 1.02", "Mg129": "H120 2.11, N126 2.13, C143 2.31, C142 2.32, C144 2.35, C141 2.36, C140 2.38, C132 2.47", "C130": "H135 1.08, C134 1.37, C131 1.46", "C131": "H136 1.09, C130 1.46, C132 1.48, Ga10 2.10", "C132": "H137 1.08, C133 1.37, C131 1.48, Mg129 2.47", "C133": "H138 1.08, C132 1.37, C134 1.42", "C134": "H139 1.08, C130 1.37, C133 1.42"}, "bader_charges_e": {"N126": -1.4, "H127": 0.38, "Mg129": 1.71, "C130": -0.04, "C131": -0.36, "C132": -0.26, "C133": -0.02, "C134": -0.03, "sum over the atoms from the gas": 0.32}, "gap_eV": {"r²SCAN+rVV10": 1.82, "HSE06-D3(BJ)": 2.53}, "dipole_e_Å": 0.97, "other_bonds_since_the_reactants": "Ga10–C131 and H120–Mg129 formed, and Ga1–N126 parted"}, {"state": "saddle 1", "is": "a saddle", "energy_eV": -0.52, "lengths_Å": {"Mg129–N126": 2.19, "C130–H127": 3.14, "Mg129–C130": 2.58, "N126–H127": 1.02, "Mg129–C131": 2.61, "Mg129–C132": 2.49, "Mg129–C133": 2.4, "Mg129–C134": 2.45}, "angles_deg": {"C130–Mg129–N126": 94, "H127–N126–Mg129": 98, "C131–Mg129–N126": 81, "C132–Mg129–N126": 101, "C133–Mg129–N126": 133, "C134–Mg129–N126": 126, "Mg129–C130–H127": 52, "N126–H127–C130": 102}, "imaginary_wavenumber_per_cm": 128, "bonded_neighbours_Å": {"N126": "H128 1.02, H127 1.02, Ga6 1.93, Mg129 2.19", "H127": "N126 1.02", "Mg129": "N126 2.19, 10 C at 2.38 to 2.61", "C130": "H135 1.08, C131 1.41, C134 1.41, Mg129 2.58", "C131": "H136 1.09, C130 1.41, C132 1.41, Mg129 2.61", "C132": "H137 1.08, C131 1.41, C133 1.42, Mg129 2.49", "C133": "H138 1.08, C134 1.41, C132 1.42, Mg129 2.40", "C134": "H139 1.08, C130 1.41, C133 1.41, Mg129 2.45"}, "bader_charges_e": {"N126": -1.38, "H127": 0.37, "Mg129": 1.73, "C130": -0.14, "C131": -0.17, "C132": -0.2, "C133": -0.17, "C134": -0.15}, "gap_eV": {"r²SCAN+rVV10": 0.65, "HSE06-D3(BJ)": 1.32}, "dipole_e_Å": 0.51, "other_bonds_since_the_reactants": "Ga1–N126 parted"}, {"state": "intermediate 1", "is": "a minimum", "energy_eV": -1.51, "lengths_Å": {"Mg129–N126": 2.11, "C130–H127": 2.57, "Mg129–C130": 3.37, "N126–H127": 1.02, "Mg129–C131": 3.8, "Mg129–C132": 3.38, "Mg129–C133": 2.59, "Mg129–C134": 2.6}, "other_bonds_since_the_reactants": "Ga10–C131 and H120–Mg129 formed, and Ga1–N126 parted"}, {"state": "intermediate 2", "is": "a minimum", "energy_eV": -1.54, "lengths_Å": {"Mg129–N126": 2.12, "C130–H127": 2.68, "Mg129–C130": 3.16, "N126–H127": 1.02, "Mg129–C131": 3.96, "Mg129–C132": 3.88, "Mg129–C133": 3.04, "Mg129–C134": 2.47}, "bonded_neighbours_Å": {"N126": "H127 1.02, H128 1.02, Ga6 1.97, Mg129 2.12", "H127": "N126 1.02", "Mg129": "H120 2.02, N126 2.12, C144 2.36, C140 2.37, C143 2.37, C141 2.38, C142 2.39, C134 2.47", "C130": "H135 1.08, C134 1.37, C131 1.45", "C131": "H136 1.10, C130 1.45, C132 1.46, Ga10 2.10", "C132": "H137 1.08, C133 1.36, C131 1.46", "C133": "H138 1.08, C132 1.36, C134 1.45", "C134": "H139 1.08, C130 1.37, C133 1.45, Mg129 2.47"}, "bader_charges_e": {"N126": -1.38, "H127": 0.37, "Mg129": 1.72, "C130": -0.06, "C131": -0.34, "C132": -0.06, "C133": -0.07, "C134": -0.22}, "gap_eV": {"r²SCAN+rVV10": 1.84, "HSE06-D3(BJ)": 2.56}, "dipole_e_Å": 1.0, "other_bonds_since_the_reactants": "Ga10–C131 and H120–Mg129 formed, and Ga1–N126 parted"}, {"state": "saddle 2", "is": "a saddle", "energy_eV": -1.53, "lengths_Å": {"Mg129–N126": 2.11, "C130–H127": 2.5, "Mg129–C130": 3.47, "N126–H127": 1.02, "Mg129–C131": 4.35, "Mg129–C132": 4.25, "Mg129–C133": 3.33, "Mg129–C134": 2.71}, "angles_deg": {"C130–Mg129–N126": 62, "H127–N126–Mg129": 107, "C131–Mg129–N126": 69, "C132–Mg129–N126": 89, "C133–Mg129–N126": 100, "C134–Mg129–N126": 83, "Mg129–C130–H127": 48, "N126–H127–C130": 118}, "imaginary_wavenumber_per_cm": 31, "bonded_neighbours_Å": {"N126": "H127 1.02, H128 1.02, Ga6 1.97, Mg129 2.11", "H127": "N126 1.02", "Mg129": "H120 2.00, N126 2.11, C144 2.35, C140 2.35, C143 2.37, C141 2.37, C142 2.39, C134 2.71", "C130": "H135 1.08, C134 1.37, C131 1.45", "C131": "H136 1.09, C130 1.45, C132 1.46, Ga10 2.09", "C132": "H137 1.08, C133 1.37, C131 1.46", "C133": "H138 1.08, C132 1.37, C134 1.44", "C134": "H139 1.08, C130 1.37, C133 1.44, Mg129 2.71"}, "bader_charges_e": {"N126": -1.38, "H127": 0.38, "Mg129": 1.72, "C130": -0.07, "C131": -0.34, "C132": -0.08, "C133": -0.06, "C134": -0.16}, "gap_eV": {"r²SCAN+rVV10": 1.85, "HSE06-D3(BJ)": 2.57}, "dipole_e_Å": 0.97, "other_bonds_since_the_reactants": "Ga10–C131 and H120–Mg129 formed, and Ga1–N126 parted"}, {"state": "intermediate 3", "is": "a minimum", "energy_eV": -1.65, "lengths_Å": {"Mg129–N126": 2.09, "C130–H127": 2.16, "Mg129–C130": 4.07, "N126–H127": 1.02, "Mg129–C131": 5.03, "Mg129–C132": 5.12, "Mg129–C133": 4.25, "Mg129–C134": 3.49}, "other_bonds_since_the_reactants": "Ga10–C131, H120–Mg129 and H125–Mg129 formed, and Ga1–N126 parted"}, {"state": "intermediate 4", "is": "a minimum", "energy_eV": -1.65, "lengths_Å": {"Mg129–N126": 2.08, "C130–H127": 2.15, "Mg129–C130": 4.09, "N126–H127": 1.02, "Mg129–C131": 5.03, "Mg129–C132": 5.11, "Mg129–C133": 4.25, "Mg129–C134": 3.51}, "bonded_neighbours_Å": {"N126": "H128 1.02, H127 1.02, Ga6 1.95, Mg129 2.08", "H127": "N126 1.02", "Mg129": "H125 1.92, H120 2.18, N126 2.08, C142 2.31, C143 2.33, C141 2.34, C144 2.36, C140 2.37", "C130": "H135 1.08, C134 1.37, C131 1.46", "C131": "H136 1.09, C130 1.46, C132 1.47, Ga10 2.09", "C132": "H137 1.08, C133 1.37, C131 1.47", "C133": "H138 1.08, C132 1.37, C134 1.44", "C134": "H139 1.08, C130 1.37, C133 1.44"}, "bader_charges_e": {"N126": -1.44, "H127": 0.4, "Mg129": 1.71, "C130": -0.09, "C131": -0.34, "C132": -0.1, "C133": -0.04, "C134": -0.07}, "gap_eV": {"r²SCAN+rVV10": 1.86, "HSE06-D3(BJ)": 2.56}, "dipole_e_Å": 0.9, "other_bonds_since_the_reactants": "Ga10–C131, H120–Mg129 and H125–Mg129 formed, and Ga1–N126 parted"}, {"state": "saddle 3", "is": "a saddle", "energy_eV": -0.28, "lengths_Å": {"Mg129–N126": 1.96, "C130–H127": 1.14, "Mg129–C130": 3.92, "N126–H127": 1.96, "Mg129–C131": 5.08, "Mg129–C132": 5.46, "Mg129–C133": 4.74, "Mg129–C134": 3.76}, "angles_deg": {"C130–Mg129–N126": 51, "H127–N126–Mg129": 102, "C131–Mg129–N126": 50, "C132–Mg129–N126": 65, "C133–Mg129–N126": 77, "C134–Mg129–N126": 73, "Mg129–C130–H127": 35, "N126–H127–C130": 168}, "imaginary_wavenumber_per_cm": 48, "bonded_neighbours_Å": {"N126": "H128 1.02, Ga6 1.86, Mg129 1.96", "H127": "C130 1.14", "Mg129": "H125 1.93, N126 1.96, C142 2.34, C143 2.35, C141 2.35, C140 2.35, C144 2.35", "C130": "H135 1.09, H127 1.14, C134 1.47, C131 1.50", "C131": "H136 1.09, C132 1.40, C130 1.50, Ga10 2.26", "C132": "H137 1.08, C131 1.40, C133 1.42", "C133": "H138 1.08, C134 1.36, C132 1.42", "C134": "H139 1.08, C133 1.36, C130 1.47"}, "bader_charges_e": {"N126": -1.61, "H127": 0.17, "Mg129": 1.7, "C130": -0.06, "C131": -0.27, "C132": -0.04, "C133": -0.01, "C134": -0.03}, "gap_eV": {"r²SCAN+rVV10": 1.8, "HSE06-D3(BJ)": 2.54}, "dipole_e_Å": 1.17, "other_bonds_since_the_reactants": "Ga10–C131 and H125–Mg129 formed, and Ga1–N126 parted"}, {"state": "the path's end", "is": "a minimum", "energy_eV": -0.71, "lengths_Å": {"Mg129–N126": 2.01, "C130–H127": 1.1, "Mg129–C130": 4.55, "N126–H127": 3.0, "Mg129–C131": 5.6, "Mg129–C132": 5.8, "Mg129–C133": 5.3, "Mg129–C134": 4.22}, "bonded_neighbours_Å": {"N126": "H128 1.02, Mg129 2.01, Ga1 2.04, Ga6 2.07", "H127": "C130 1.10", "Mg129": "H125 1.91, N126 2.01, C144 2.33, C143 2.33, C142 2.34, C140 2.34, C141 2.35", "C130": "H127 1.10, H135 1.10, C134 1.49, C131 1.50", "C131": "H136 1.09, C132 1.37, C130 1.50, Ga10 2.41", "C132": "H137 1.08, C131 1.37, C133 1.44", "C133": "H138 1.08, C134 1.35, C132 1.44", "C134": "H139 1.08, C133 1.35, C130 1.49"}, "bader_charges_e": {"N126": -1.58, "H127": 0.04, "Mg129": 1.7, "C130": 0.01, "C131": -0.21, "C132": -0.05, "C133": -0.01, "C134": -0.03}, "gap_eV": {"r²SCAN+rVV10": 2.27, "HSE06-D3(BJ)": 3.04}, "dipole_e_Å": 1.32, "other_bonds_since_the_reactants": "Ga10–C131 and H125–Mg129 formed"}, {"state": "the surface after the step", "is": "a minimum", "lengths_Å": {"Mg129–N126": 2.01}, "stiff_vibrations_per_cm": [3401], "bonded_neighbours_Å": {"N126": "H128 1.02, Mg129 2.01, Ga1 2.04, Ga6 2.05", "Mg129": "H125 1.92, N126 2.01, C143 2.31, C144 2.31, C142 2.31, C140 2.32, C141 2.32"}, "bader_charges_e": {"N126": -1.58, "Mg129": 1.7}, "gap_eV": {"r²SCAN+rVV10": 1.92, "HSE06-D3(BJ)": 2.66}, "band_edges_from_the_vacuum_eV": {"r²SCAN+rVV10": {"highest_filled": -6.05, "lowest_empty": -4.13}, "HSE06-D3(BJ)": {"highest_filled": -6.48, "lowest_empty": -3.83}}, "dipole_e_Å": 0.89, "other_bonds_since_the_reactants": "H125–Mg129 formed"}, {"state": "the leaving gas", "is": "a molecule of C₅H₆", "lengths_Å": {"C130–H127": 1.1}, "bonded_neighbours_Å": {"H127": "C130 1.10", "C130": "H135 1.10, H127 1.10, C131 1.50, C134 1.50", "C131": "H136 1.08, C132 1.35, C130 1.50", "C132": "H137 1.08, C131 1.35, C133 1.46", "C133": "H138 1.08, C134 1.35, C132 1.46", "C134": "H139 1.08, C133 1.35, C130 1.50"}, "bader_charges_e": {"H127": 0.03, "C130": 0.02, "C131": -0.05, "C132": -0.04, "C133": -0.04, "C134": -0.05}, "homo_lumo_gap_eV": {"r²SCAN+rVV10": 4.15, "HSE06-D3(BJ)": 5.0}}]}, "structures": {"about": "Positions in Å of the reacting groups and the atoms that hold them, with the vacuum along +z. The slab is periodic in its plane, so two bonded atoms may be printed a cell apart. The minima and saddles are r²SCAN+rVV10's.", "the path's start": "Ga1 3.74 0.00 16.11; Ga6 3.76 3.23 16.57; Ga10 3.90 6.53 16.78; H120 0.79 4.51 18.52; H125 1.00 1.61 18.14; N126 3.52 3.07 18.51; H127 4.45 2.96 18.92; H128 3.08 2.17 18.67; Mg129 2.36 4.20 19.89; C130 5.01 6.96 19.65; C131 4.02 6.24 18.86; C132 2.73 6.61 19.47; C133 2.97 7.55 20.44; C134 4.37 7.75 20.57; H135 6.07 6.81 19.56; H136 4.29 5.20 18.70; H137 1.74 6.41 19.08; H138 2.20 8.09 20.99; H139 4.85 8.41 21.28; C140 1.84 2.34 21.28; C141 2.91 3.05 21.88; C142 2.45 4.35 22.21; C143 1.09 4.44 21.81; C144 0.72 3.20 21.23; H145 1.87 1.32 20.92; H146 3.90 2.67 22.07; H147 3.02 5.13 22.68; H148 0.45 5.30 21.93; H149 -0.26 2.94 20.84", "saddle 1": "Ga1 3.73 0.01 16.13; Ga6 3.75 3.24 16.63; Ga10 3.86 6.50 16.45; H120 0.66 4.62 18.60; H125 1.00 1.59 18.16; N126 3.71 3.18 18.56; H127 4.70 3.16 18.83; H128 3.36 2.26 18.83; Mg129 2.94 4.21 20.33; C130 4.95 5.82 20.47; C131 4.29 6.17 19.27; C132 2.97 6.58 19.57; C133 2.82 6.51 20.98; C134 4.04 6.05 21.52; H135 5.97 5.49 20.56; H136 4.79 6.07 18.31; H137 2.21 6.92 18.90; H138 1.93 6.79 21.53; H139 4.25 5.90 22.57; C140 2.17 1.83 20.84; C141 3.04 2.27 21.86; C142 2.43 3.38 22.50; C143 1.20 3.64 21.86; C144 1.04 2.69 20.82; H145 2.31 0.96 20.21; H146 3.98 1.81 22.15; H147 2.84 3.93 23.34; H148 0.49 4.41 22.12; H149 0.18 2.59 20.18", "saddle 2": "Ga1 3.74 -0.01 16.09; Ga6 3.76 3.20 16.62; Ga10 3.88 6.53 16.83; H120 0.79 4.53 18.53; H125 0.98 1.67 18.11; N126 3.48 2.80 18.53; H127 4.30 3.16 19.01; H128 3.59 1.78 18.60; Mg129 1.80 3.27 19.71; C130 4.38 5.59 19.58; C131 4.13 6.84 18.88; C132 2.90 7.37 19.49; C133 2.42 6.46 20.39; C134 3.35 5.36 20.46; H135 5.27 5.00 19.46; H136 4.98 7.52 18.79; H137 2.50 8.35 19.30; H138 1.52 6.56 20.97; H139 3.32 4.56 21.18; C140 0.88 1.41 20.83; C141 1.79 2.02 21.73; C142 1.29 3.31 22.04; C143 0.09 3.50 21.33; C144 -0.17 2.33 20.58; H145 0.96 0.42 20.41; H146 2.68 1.56 22.13; H147 1.74 4.01 22.73; H148 -0.54 4.38 21.37; H149 -1.03 2.15 19.95", "saddle 3": "Ga1 3.74 0.05 16.19; Ga6 3.76 3.14 16.65; Ga10 3.86 6.49 16.72; H120 0.77 4.45 18.58; H125 0.75 1.59 18.07; N126 3.49 2.60 18.42; H127 3.92 4.39 19.09; H128 4.39 2.34 18.81; Mg129 1.93 2.11 19.50; C130 4.18 5.31 19.70; C131 4.22 6.61 18.95; C132 3.22 7.42 19.51; C133 2.50 6.71 20.50; C134 3.10 5.49 20.67; H135 5.15 5.04 20.12; H136 5.17 7.05 18.65; H137 3.05 8.45 19.26; H138 1.64 7.09 21.03; H139 2.78 4.72 21.35; C140 2.14 0.69 21.36; C141 2.23 2.03 21.83; C142 0.98 2.66 21.57; C143 0.13 1.72 20.95; C144 0.84 0.50 20.83; H145 2.92 -0.05 21.42; H146 3.09 2.47 22.32; H147 0.71 3.67 21.84; H148 -0.89 1.89 20.64; H149 0.47 -0.41 20.38", "the path's end": "Ga1 3.72 0.19 16.48; Ga6 3.76 2.98 16.57; Ga10 3.86 6.46 16.66; H120 0.72 4.45 18.56; H125 0.69 1.59 18.07; N126 3.51 1.52 18.02; H127 4.36 4.24 18.94; H128 4.42 1.51 18.50; Mg129 2.05 1.14 19.34; C130 4.28 5.09 19.63; C131 4.36 6.46 19.02; C132 3.30 7.18 19.50; C133 2.44 6.34 20.30; C134 3.01 5.11 20.39; H135 5.14 4.95 20.30; H136 5.29 6.91 18.70; H137 3.14 8.24 19.36; H138 1.50 6.65 20.73; H139 2.60 4.25 20.90; C140 2.78 0.11 21.31; C141 2.65 1.50 21.58; C142 1.29 1.85 21.43; C143 0.57 0.68 21.08; C144 1.49 -0.39 21.00; H145 3.70 -0.46 21.34; H146 3.46 2.16 21.87; H147 0.85 2.83 21.60; H148 -0.49 0.62 20.90; H149 1.26 -1.42 20.75"}, "notes_on_the_results": {"doubts": ["As relaxed, the surface differs from the surface as it was built and described: it has gained 1 Ga–N bond.", "At the path's start Mg129–C130 parted already. No saddle was located for that, and one may lie higher.", "One of the potential's lowest adsorbed complexes reacted as DFT relaxed it, by this step or another, so there may be a way with no barrier, or a deeper well before the saddle."]}, "run_times": ["relaxations with the learned potential PET-MAD and D3(BJ) (128 atoms): 70 s on 8 vCPUs (Intel Xeon).", "search for the step's paths with the learned potential PET-MAD and D3(BJ) (149 atoms): 3,862 s on 16 vCPUs (AMD EPYC).", "r²SCAN+rVV10 relaxation in our DFT code, with the learned potential PET-MAD choosing the steps, 6 runs (128 to 149 atoms): 67 to 431 s each on 16 vCPUs (AMD EPYC, Intel Xeon Platinum 8488C).", "r²SCAN+rVV10 single point in our DFT code, with a search for lower electronic states, 15 runs (128 to 149 atoms): 149 to 1,086 s each on 16 vCPUs (AMD EPYC, AMD EPYC 9755, Intel Xeon 6975P-C, Intel Xeon Platinum 8124M, Intel Xeon Platinum 8488C).", "r²SCAN+rVV10 relaxation of a molecule in our DFT code, with the learned potential PET-MAD choosing the steps, 2 runs (11 to 21 atoms): 47 to 51 s each on 8 vCPUs (AMD EPYC, Intel Xeon).", "r²SCAN+rVV10 single point of a molecule in our DFT code, with a search for lower electronic states, 2 runs (11 to 21 atoms): 54 to 98 s each on 8 vCPUs (AMD EPYC, Intel Xeon).", "r²SCAN+rVV10 search for saddles and their ends in our DFT code, with the learned potential PET-MAD choosing the steps, 3 runs (149 atoms): 2,724 to 10,365 s each on 16 vCPUs (AMD EPYC, Intel Xeon).", "rev-vdW-DF2 single point of a molecule in our DFT code, with a search for lower electronic states, 2 runs (11 to 21 atoms): 31 to 33 s each on 8 vCPUs (AMD EPYC, Intel Xeon).", "RPBE single point of a molecule in our DFT code, with a search for lower electronic states, 2 runs (11 to 21 atoms): 18 to 20 s each on 8 vCPUs (AMD EPYC, AMD EPYC 9755).", "HSE06-D3(BJ) single point of a molecule in our DFT code, with a search for lower electronic states (21 atoms): 14 s on one H200.", "HSE06-D3(BJ) single point of a molecule in our DFT code, with a search for lower electronic states (11 atoms): 38 s on 8 vCPUs (Intel Xeon).", "rev-vdW-DF2 single point in our DFT code, with a search for lower electronic states (128 atoms): 148 s on 16 vCPUs (AMD EPYC).", "RPBE single point in our DFT code, with a search for lower electronic states (128 atoms): 184 s on 16 vCPUs (AMD EPYC 9755).", "HSE06-D3(BJ) single point in our DFT code, with a search for lower electronic states (128 atoms): 29 s on one H100.", "rev-vdW-DF2 single points on 8 structures in our DFT code, with a search for lower electronic states (149 atoms): 1,705 s on 16 vCPUs (Intel Xeon).", "RPBE single points on 8 structures in our DFT code, with a search for lower electronic states (149 atoms): 2,176 s on 16 vCPUs (Intel Xeon).", "HSE06-D3(BJ) single points on 8 structures in our DFT code, with a search for lower electronic states (149 atoms): 12,796 s on 16 vCPUs (Intel Xeon).", "r²SCAN+rVV10 force constants by finite differences in our DFT code, 9 runs (128 to 149 atoms): 869 to 5,106 s each on 16 vCPUs (AMD EPYC, AMD EPYC 9755, Intel Xeon).", "r²SCAN+rVV10 force constants by finite differences in our DFT code, 2 runs (11 to 21 atoms): 352 to 477 s each on 8 vCPUs (AMD EPYC, AMD EPYC 9755)."]}